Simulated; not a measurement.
{"formula": "YCo2As2", "space_group": "P4/nmm", "property": "optical response and colour of a metal", "method": {"name": "r²SCAN", "program": "our DFT code", "known_error": "In our tests on 21 metals, its reflectance near 633 nm missed the measured one by 4 percentage points in the median, but by 19 to 28 in copper, TiN and AuAl₂, and in an earlier test by 38 in VN."}, "notes": ["The spectrum is that of independent particles, without local fields or spin–orbit coupling. The free electrons' damping isn't calculated, but taken as 0.1 eV. The transitions between bands are smeared by 0.1 eV, and their lifetimes, which would smooth peaks and dips, are left out.", "A reflectance is a flat surface's at normal incidence, and the colour is that of its mirror reflection in daylight. They and ε are means over polarisations. The film is free-standing and has that mean ε, and the sunlight is AM1.5G. The sphere is far smaller than the wavelength, and a value for a range is a mean over photon energy.", "These are the figures of the magnetic order that is given, and can change much with that order. The plasma energy and colour can be far off if the moments are false.", "The lowest plasmon is taken as the first energy at which ε₁ rises through zero with an ε₂ under 2, or under 5 if that zero is sharp. The strongest peak of energy loss can lie far higher. Over 8 eV ε₁ often grazes zero, so the plasmon can be many eV wide, and another zero could have counted. Its energy hasn't been tested against measurement.", "The remaining notes are on the crystal's structure and ground state.", "r²SCAN puts the magnetic metals Cr, Fe and Co too low in energy beside many of their compounds, so one that has been made can seem unstable, most of all where that element is among its competing phases.", "r²SCAN can give a metal moments that are too large, or that the real one lacks, and can choose the wrong order."], "caution": "The crystal's structure or ground state is in some doubt; see the notes after the results.", "structure": {"origin_choice": 2, "cell": {"a": 4.093, "c": 9.243}, "sites": [["Y", "2c", 0.25, 0.25, 0.2519], ["Co", "2a", 0.75, 0.25, 0], ["Co", "2c", 0.25, 0.25, 0.6144], ["As", "2b", 0.75, 0.25, 0.5], ["As", "2c", 0.25, 0.25, 0.8667]], "relaxed_in": "r²SCAN", "starting_structure": "a calculated one from the Alexandria database"}, "values": {"unscreened_plasma_energy_of_free_electrons_eV": 4.04, "least_unscreened_plasma_energy_over_polarisations_eV": 2.67, "polarisation_of_plasmon_and_onset": "across c", "lowest_plasmon_eV": 18.7, "interband_onset_eV": null, "reflectance_percent": {"450 nm": 39, "550 nm": 47, "633 nm": 47, "650 nm": 47}, "permittivity_at_633_nm": {"ε1": 3.1, "ε2": 16}, "interband_ε2": {"0.5 eV": 46, "0.75 eV": 27, "1 eV": 22, "1.25 eV": 20, "1.5 eV": 16, "2 eV": 15, "3 eV": 12, "5 eV": 11}, "colour_CIELAB": {"L*": 74, "a*": -2, "b*": 7, "C*": 8}, "sunlight_absorbed_by_an_opaque_piece_percent": 49, "daylight_through_a_10_nm_film_percent": 30, "width_of_hyperbolic_range_eV": 0.0, "absorption_of_a_small_sphere_in_water_um2_per_um3": {"400 to 700 nm": 16, "700 to 1350 nm": 7.5}, "mean_interband_ε2_from_800_to_2500_nm": 24}, "ground_state": {"method": "r²SCAN", "program": "our DFT code", "energy_above_hull_meV_per_atom": 116, "magnetic_order": "ferromagnetic", "kind_of_order_is_decided_in_this_method": false}, "repeats": [{"of": "a metal's optical spectrum", "report": ["Where the record gives no value, any figure that this repeat has for it isn't a value either.", "Optical spectrum by independent particles, in VASP with r²SCAN, on the structure that r²SCAN relaxed in our DFT code, without local fields or spin–orbit coupling. It takes from our DFT code what the highest bands add to ε₁. The free electrons' damping isn't calculated, but taken as 0.1 eV. VASP smears the transitions by 0.25 eV, against 0.1 in our DFT code, so more of the lowest ones' absorption can show at 0.5 eV.", "The free electrons' plasma energy is 3.92 eV (4.5 across c and 2.5 along c). The plasmon is given for light polarised across c, where the crystal conducts best. That polarisation's ε₁ first rises through zero at 1.41 eV, but with an ε₂ of 15 that is too damped to count as a plasmon. The lowest zero that is sharp, or has little loss, is the plasmon at 18.58 eV.", "The transitions between bands give a mean ε₂ of 46 at 0.5 eV, 23 at 1 eV, 15 at 2 eV, 11 at 3 eV and 10 at 5 eV. For light polarised across c, their ε₂ is already over 1 at 0.3 eV, the lowest energy that is looked at, so no onset is given. A clear window, in which it stays under 1 just above the plasmon, is looked for only where the plasmon lies under 5 eV.", "At 633 nm (1.96 eV) the mean ε is 3.1 + 16i, which carries no surface plasmon at this wavelength, so that the quality −ε₁/ε₂ counts as 0, and a flat surface reflects 47%, as a mean over polarisations. By axis, ε is 5.0 + 14i across c and −0.74 + 18i along c. By axis it reflects 44% across c and 53% along c, a contrast of 9 points.", "It reflects 40% at 450 nm, 46% at 550 nm and 47% at 650 nm. In daylight that is a lightness L* of 73, with a* = −1 (red is positive and green negative) and b* = 6 (yellow is positive and blue negative), for a chroma of 6.", "An opaque piece absorbs 49% of sunlight (AM1.5G), and a free film 10 nm thick, with its ε averaged over directions, would pass 30% of daylight.", "A sphere of it in water, far smaller than the wavelength, has a cross-section for absorption, in μm² for each μm³, of 16 from 400 to 700 nm and 7.3 from 700 to 1350 nm, as means over photon energy. It has no strong, clear peak between 0.5 and 5 eV, but rises to 42 by 5 eV. The sphere's plasmon needs ε₁ near −3.5 and a small ε₂.", "From 800 to 2500 nm the transitions between bands give a mean ε₂ of 25. Within that range their ε₂ is 46 at 0.5 eV, 30 at 0.75 eV, 23 at 1 eV, 20 at 1.25 eV and 17 at 1.5 eV.", "From 0.69 eV to 1.40 eV, ε₁ is negative for one polarisation and positive for another, and that is the widest of several such stretches. But to count as hyperbolic it has to be larger in size than ε₂ in both, and no such range is 0.05 eV wide. Within that stretch it comes nearest at 0.96 eV, where ε is −10 + 21i across c and 4.4 + 35i along c.", "These values are from the mean of the spectra on several k-meshes, whose plasma energies are 3.9, 3.9 and 4.0 eV."]}], "notes_on_the_results": {"notes": ["The free electrons' plasma energy is 4.04 eV (4.6 across c and 2.7 along c). The plasmon is given for light polarised across c, where the crystal conducts best. That polarisation's ε₁ first rises through zero at 1.42 eV, but with an ε₂ of 14 that is too damped to count as a plasmon. The lowest zero that is sharp, or has little loss, is the plasmon at 18.70 eV.", "For light polarised across c, the ε₂ of the transitions between bands is already over 1 at 0.3 eV, the lowest energy that is looked at, so no onset is given. A clear window, in which it stays under 1 just above the plasmon, is looked for only where the plasmon lies under 5 eV.", "At 633 nm, by axis, ε is 5.4 + 14i across c and −1.6 + 19i along c. Depending on the polarisation, it reflects 43% across c and 54% along c, a contrast of 11 points.", "The absorption of a small sphere of it in water has no strong, clear peak between 0.5 and 5 eV, but rises to 41 μm² per μm³ by 5 eV. The sphere's plasmon needs ε₁ near −3.5 and a small ε₂.", "From 0.73 eV to 1.35 eV, ε₁ is negative for one polarisation and positive for another, and that is the widest of several such stretches. But to count as hyperbolic it has to be larger in size than ε₂ in both, and no such range is 0.05 eV wide. Within that stretch it comes nearest at 1.00 eV, where ε is −8.6 + 19i across c and 4.8 + 33i along c.", "The remaining notes are on the crystal's structure and ground state.", "Another structure of this formula, one built by analogy with a form of CeCo₂As₂, in space group I4/mmm, lies 13 meV per atom below the crystal.", "The magnetic order is undecided, since the lowest states are too close to rank with confidence."]}, "run_times": {"this_property": ["Our DFT code, r²SCAN single point with independent-particle optics (10 atoms, 576 k-points, 156 bands, k·p interpolation between the k-points, spin-polarised): 4.0 min on 4 vCPUs (Intel Xeon)."]}}